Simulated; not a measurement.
{"material": "Hg₀.₃₇₅Zn₀.₀₆₂₅Cd₀.₅₆₂₅Se/GaSb on GaSb(110)", "family": "junctions between semiconductors of different families", "design": {"substrate": "GaSb", "face": "110", "first": "Hg0.375Zn0.0625Cd0.5625Se", "second": "GaSb"}, "junction": "Hg₀.₃₇₅Zn₀.₀₆₂₅Cd₀.₅₆₂₅Se/GaSb on GaSb(110)", "substrate": "GaSb", "face": "110", "method": "VASP. Each layer is strained to the substrate's lattice and relaxed in r²SCAN+rVV10. Its band edges are HSE06's, plus the shift that spin–orbit coupling gives the valence edge in r²SCAN. A superlattice of the two, relaxed in r²SCAN, lines them up. An alloy's conduction edge is the centre of its lowest unfolded valley. Its valence edge comes from the centre of its cell's three top levels, split again by the standard three-band formula, with its parents' calculated splitting under this strain and the cell's own strength of spin–orbit coupling.", "check_against_measurements": {"summary": "Against 14 measured junctions between families, the barrier for holes missed by 0.38 eV on average and by up to 0.75. Ten have germanium or its tin alloy as one side, six of them from one laboratory, and all ten steps came out too large in size. Only two join a III–V to a II–VI, and both came out about 0.2 eV too small. The other two, with silicon and copper chloride, came out 0.6 eV too small, and silicon-rich layers were left out of these rules after that was seen. Ten were measured on (001), where the offset depends on the interface's make-up, and all were calculated on (110). Barriers for electrons missed by 0.34 on average, their changes were no better than predicting none, and the gaps weren't scored.", "properties": {"barrier for holes": {"bar": "missed, with values 0.38 eV off on average against a bar of 0.34, though its error in a change is 0.17 where predicting no change has 0.49", "least_change_taken_as_resolved": "0.65 eV"}}, "failed": {"barrier for electrons": "an error in a change of 0.34 eV, against a bar of 0.17 and 0.33 for predicting no change"}}, "limits": "The atoms are at rest and the interfaces abrupt. Each layer is taken as coherent and uniform, whether or not it could be grown so. This method's gaps are mostly too small, by up to about 0.3 eV in cubic III–V compounds, 0.5 in cubic II–VI ones and 0.9 in ZnO, so it can close a narrow gap that is really open. Real interfaces between families mix and dope each other, which is left out. Against the centre of the top levels in cells of 256 atoms, in r²SCAN without spin–orbit coupling, an alloy's valence edge was mostly within 0.04 eV, but up to 0.12 too low in alloys of very unlike anions, whose highest, partly localised level lay up to 0.18 above it. The small cell also mixes the valleys, so the conduction edge can lie 0.3 eV above the cell's lowest level, and is then uncertain by about 0.1.", "definition": "A barrier is the step in energy that a carrier meets in passing from the first layer into the second, as the mean of the superlattice's two interfaces. For electrons it is the second layer's conduction edge less the first's, and for holes the first layer's valence edge less the second's.", "barriers_eV": {"HSE06": {"electrons": 1.039, "holes": -1.061}, "HSE06 with spin–orbit coupling": {"electrons": 1.039, "holes": -1.187}}, "alignment_as_calculated": "of type III (a broken gap), with electrons in the first layer and holes in the second, whose edges overlap by 0.45 eV (within the method's error of touching)", "first_layer": {"material": "Hg0.375Zn0.0625Cd0.5625Se", "cell": "one special quasirandom structure of 32 atoms", "unstrained_a_by_Vegards_law_A": 6.104, "mean_strain_in_plane_percent": 0.08, "strain_along_growth_axis_percent": -0.16, "mean_tensile_stress_in_plane_GPa": 0.1, "mean_bond_lengths_A": {"Cd–Se": 2.648, "Hg–Se": 2.666, "Zn–Se": 2.479}, "band_gap_eV": {"HSE06": 0.838, "HSE06 with spin–orbit coupling": 0.742}, "HSE06_valleys_above_conduction_edge_eV": {"Γ": [0.0], "L": [1.84, 1.84, 1.86, 1.86], "X": [2.96, 2.96, 2.97], "Δ": [3.03, 3.03, 3.05]}, "splitting_of_top_two_valence_bands_from_its_parents_under_this_strain_eV": 0.005, "small_cells_own_highest_level_above_the_valence_edge_eV": 0.01, "structure_before_relaxing": {"cell_A": [[8.639, 0.0, 0.0], [0.0, 12.218, 0.0], [0.0, 0.0, 8.628]], "symbols": ["Hg", "Se", "Hg", "Se", "Hg", "Se", "Cd", "Se", "Cd", "Se", "Zn", "Se", "Hg", "Se", "Cd", "Se", "Cd", "Se", "Hg", "Se", "Hg", "Se", "Cd", "Se", "Cd", "Se", "Cd", "Se", "Cd", "Se", "Cd", "Se"], "positions_A": [[0.0, 0.0, 1.079], [0.0, 1.527, 3.236], [2.16, 3.054, 3.236], [2.16, 4.582, 1.079], [0.0, 0.0, 5.393], [0.0, 1.527, 7.55], [2.16, 3.054, 7.55], [2.16, 4.582, 5.393], [0.0, 6.109, 1.079], [0.0, 7.636, 3.236], [2.16, 9.164, 3.236], [2.16, 10.691, 1.079], [0.0, 6.109, 5.393], [0.0, 7.636, 7.55], [2.16, 9.164, 7.55], [2.16, 10.691, 5.393], [4.32, 0.0, 1.079], [4.32, 1.527, 3.236], [6.48, 3.054, 3.236], [6.48, 4.582, 1.079], [4.32, 0.0, 5.393], [4.32, 1.527, 7.55], [6.48, 3.054, 7.55], [6.48, 4.582, 5.393], [4.32, 6.109, 1.079], [4.32, 7.636, 3.236], [6.48, 9.164, 3.236], [6.48, 10.691, 1.079], [4.32, 6.109, 5.393], [4.32, 7.636, 7.55], [6.48, 9.164, 7.55], [6.48, 10.691, 5.393]]}, "structure_after_relaxing": {"cell_A": [[8.639, 0.0, 0.0], [0.0, 12.218, 0.0], [0.0, 0.0, 8.619]], "symbols": ["Hg", "Se", "Hg", "Se", "Hg", "Se", "Cd", "Se", "Cd", "Se", "Zn", "Se", "Hg", "Se", "Cd", "Se", "Cd", "Se", "Hg", "Se", "Hg", "Se", "Cd", "Se", "Cd", "Se", "Cd", "Se", "Cd", "Se", "Cd", "Se"], "positions_A": [[0.036, -0.051, 1.087], [0.0, 1.527, 3.23], [2.165, 3.066, 3.224], [2.161, 4.603, 1.054], [0.033, -0.047, 5.373], [0.004, 1.514, 7.54], [2.162, 3.04, 7.539], [2.173, 4.591, 5.399], [0.019, 6.145, 1.111], [0.116, 7.758, 3.217], [2.162, 9.158, 3.237], [2.177, 10.569, 1.198], [0.017, 6.157, 5.357], [0.001, 7.656, 7.562], [2.163, 9.168, 7.551], [2.16, 10.556, 5.278], [4.289, -0.044, 1.089], [4.321, 1.513, 3.221], [6.476, 3.076, 3.226], [6.478, 4.639, 1.065], [4.288, -0.047, 5.376], [4.314, 1.502, 7.555], [6.475, 3.054, 7.543], [6.466, 4.625, 5.393], [4.3, 6.153, 1.107], [4.202, 7.744, 3.23], [6.476, 9.142, 3.228], [6.464, 10.676, 1.079], [4.301, 6.157, 5.353], [4.317, 7.64, 7.54], [6.475, 9.155, 7.547], [6.481, 10.659, 5.386]]}}, "second_layer": {"material": "GaSb", "cell": "four atoms", "unstrained_a_by_Vegards_law_A": 6.109, "mean_strain_in_plane_percent": 0.0, "strain_along_growth_axis_percent": 0.0, "mean_tensile_stress_in_plane_GPa": -0.1, "mean_bond_lengths_A": {"Ga–Sb": 2.645}, "band_gap_eV": {"HSE06": 0.815, "HSE06 with spin–orbit coupling": 0.593}, "HSE06_valleys_above_conduction_edge_eV": {"Γ": [-0.0], "L": [0.19, 0.19, 0.19, 0.19], "Δ": [0.55, 0.55, 0.55], "X": [0.6, 0.6, 0.6]}, "r2SCAN_splitting_of_top_two_valence_bands_eV": 0.0, "structure_before_relaxing": {"cell_A": [[4.32, 0.0, 0.0], [0.0, 6.109, 0.0], [0.0, 0.0, 4.32]], "symbols": ["Ga", "Sb", "Ga", "Sb"], "positions_A": [[0.0, 0.0, 1.08], [0.0, 1.527, 3.24], [2.16, 3.054, 3.24], [2.16, 4.582, 1.08]]}, "structure_after_relaxing": {"cell_A": [[4.32, 0.0, 0.0], [0.0, 6.109, 0.0], [0.0, 0.0, 4.32]], "symbols": ["Ga", "Sb", "Ga", "Sb"], "positions_A": [[0.0, 0.0, 1.08], [0.0, 1.527, 3.24], [2.16, 3.054, 3.24], [2.16, 4.582, 1.08]]}}, "superlattice_before_relaxing": {"cell_A": [[8.639, 0.0, 0.0], [0.0, 12.218, 0.0], [0.0, 0.0, 34.516]], "symbols": ["Hg", "Se", "Hg", "Se", "Hg", "Se", "Cd", "Se", "Cd", "Se", "Zn", "Se", "Hg", "Se", "Cd", "Se", "Cd", "Se", "Hg", "Se", "Hg", "Se", "Cd", "Se", "Cd", "Se", "Cd", "Se", "Cd", "Se", "Cd", "Se", "Hg", "Se", "Hg", "Se", "Hg", "Se", "Cd", "Se", "Cd", "Se", "Zn", "Se", "Hg", "Se", "Cd", "Se", "Cd", "Se", "Hg", "Se", "Hg", "Se", "Cd", "Se", "Cd", "Se", "Cd", "Se", "Cd", "Se", "Cd", "Se", "Ga", "Sb", "Ga", "Sb", "Ga", "Sb", "Ga", "Sb", "Ga", "Sb", "Ga", "Sb", "Ga", "Sb", "Ga", "Sb", "Ga", "Sb", "Ga", "Sb", "Ga", "Sb", "Ga", "Sb", "Ga", "Sb", "Ga", "Sb", "Ga", "Sb", "Ga", "Sb", "Ga", "Sb", "Ga", "Sb", "Ga", "Sb", "Ga", "Sb", "Ga", "Sb", "Ga", "Sb", "Ga", "Sb", "Ga", "Sb", "Ga", "Sb", "Ga", "Sb", "Ga", "Sb", "Ga", "Sb", "Ga", "Sb", "Ga", "Sb", "Ga", "Sb", "Ga", "Sb"], "positions_A": [[0.036, 12.167, 1.087], [0.0, 1.527, 3.23], [2.165, 3.066, 3.224], [2.161, 4.603, 1.054], [0.033, 12.171, 5.373], [0.004, 1.514, 7.54], [2.162, 3.04, 7.539], [2.173, 4.591, 5.399], [0.019, 6.145, 1.111], [0.116, 7.758, 3.217], [2.162, 9.158, 3.237], [2.177, 10.569, 1.198], [0.017, 6.157, 5.357], [0.001, 7.656, 7.562], [2.163, 9.168, 7.551], [2.16, 10.556, 5.278], [4.289, 12.174, 1.089], [4.321, 1.513, 3.221], [6.476, 3.076, 3.226], [6.478, 4.639, 1.065], [4.288, 12.171, 5.376], [4.314, 1.502, 7.555], [6.475, 3.054, 7.543], [6.466, 4.625, 5.393], [4.3, 6.153, 1.107], [4.202, 7.744, 3.23], [6.476, 9.142, 3.228], [6.464, 10.676, 1.079], [4.301, 6.157, 5.353], [4.317, 7.64, 7.54], [6.475, 9.155, 7.547], [6.481, 10.659, 5.386], [0.036, 12.167, 9.706], [0.0, 1.527, 11.849], [2.165, 3.066, 11.843], [2.161, 4.603, 9.673], [0.033, 12.171, 13.992], [0.004, 1.514, 16.159], [2.162, 3.04, 16.158], [2.173, 4.591, 14.018], [0.019, 6.145, 9.73], [0.116, 7.758, 11.836], [2.162, 9.158, 11.856], [2.177, 10.569, 9.817], [0.017, 6.157, 13.975], [0.001, 7.656, 16.181], [2.163, 9.168, 16.17], [2.16, 10.556, 13.897], [4.289, 12.174, 9.707], [4.321, 1.513, 11.84], [6.476, 3.076, 11.845], [6.478, 4.639, 9.684], [4.288, 12.171, 13.995], [4.314, 1.502, 16.174], [6.475, 3.054, 16.161], [6.466, 4.625, 14.012], [4.3, 6.153, 9.725], [4.202, 7.744, 11.849], [6.476, 9.142, 11.846], [6.464, 10.676, 9.698], [4.301, 6.157, 13.972], [4.317, 7.64, 16.159], [6.475, 9.155, 16.166], [6.481, 10.659, 14.005], [0.0, -0.0, 18.317], [0.0, 1.527, 20.477], [2.16, 3.054, 20.477], [2.16, 4.582, 18.317], [0.0, -0.0, 22.637], [0.0, 1.527, 24.797], [2.16, 3.054, 24.797], [2.16, 4.582, 22.637], [0.0, -0.0, 26.957], [0.0, 1.527, 29.117], [2.16, 3.054, 29.117], [2.16, 4.582, 26.957], [0.0, -0.0, 31.276], [0.0, 1.527, 33.436], [2.16, 3.054, 33.436], [2.16, 4.582, 31.276], [0.0, 6.109, 18.317], [0.0, 7.636, 20.477], [2.16, 9.164, 20.477], [2.16, 10.691, 18.317], [0.0, 6.109, 22.637], [0.0, 7.636, 24.797], [2.16, 9.164, 24.797], [2.16, 10.691, 22.637], [0.0, 6.109, 26.957], [0.0, 7.636, 29.117], [2.16, 9.164, 29.117], [2.16, 10.691, 26.957], [0.0, 6.109, 31.276], [0.0, 7.636, 33.436], [2.16, 9.164, 33.436], [2.16, 10.691, 31.276], [4.32, -0.0, 18.317], [4.32, 1.527, 20.477], [6.48, 3.054, 20.477], [6.48, 4.582, 18.317], [4.32, -0.0, 22.637], [4.32, 1.527, 24.797], [6.48, 3.054, 24.797], [6.48, 4.582, 22.637], [4.32, -0.0, 26.957], [4.32, 1.527, 29.117], [6.48, 3.054, 29.117], [6.48, 4.582, 26.957], [4.32, -0.0, 31.276], [4.32, 1.527, 33.436], [6.48, 3.054, 33.436], [6.48, 4.582, 31.276], [4.32, 6.109, 18.317], [4.32, 7.636, 20.477], [6.48, 9.164, 20.477], [6.48, 10.691, 18.317], [4.32, 6.109, 22.637], [4.32, 7.636, 24.797], [6.48, 9.164, 24.797], [6.48, 10.691, 22.637], [4.32, 6.109, 26.957], [4.32, 7.636, 29.117], [6.48, 9.164, 29.117], [6.48, 10.691, 26.957], [4.32, 6.109, 31.276], [4.32, 7.636, 33.436], [6.48, 9.164, 33.436], [6.48, 10.691, 31.276]]}, "superlattice_after_relaxing": {"cell_A": [[8.639, 0.0, 0.0], [0.0, 12.218, 0.0], [0.0, 0.0, 34.516]], "symbols": ["Hg", "Se", "Hg", "Se", "Hg", "Se", "Cd", "Se", "Cd", "Se", "Zn", "Se", "Hg", "Se", "Cd", "Se", "Cd", "Se", "Hg", "Se", "Hg", "Se", "Cd", "Se", "Cd", "Se", "Cd", "Se", "Cd", "Se", "Cd", "Se", "Hg", "Se", "Hg", "Se", "Hg", "Se", "Cd", "Se", "Cd", "Se", "Zn", "Se", "Hg", "Se", "Cd", "Se", "Cd", "Se", "Hg", "Se", "Hg", "Se", "Cd", "Se", "Cd", "Se", "Cd", "Se", "Cd", "Se", "Cd", "Se", "Ga", "Sb", "Ga", "Sb", "Ga", "Sb", "Ga", "Sb", "Ga", "Sb", "Ga", "Sb", "Ga", "Sb", "Ga", "Sb", "Ga", "Sb", "Ga", "Sb", "Ga", "Sb", "Ga", "Sb", "Ga", "Sb", "Ga", "Sb", "Ga", "Sb", "Ga", "Sb", "Ga", "Sb", "Ga", "Sb", "Ga", "Sb", "Ga", "Sb", "Ga", "Sb", "Ga", "Sb", "Ga", "Sb", "Ga", "Sb", "Ga", "Sb", "Ga", "Sb", "Ga", "Sb", "Ga", "Sb", "Ga", "Sb", "Ga", "Sb", "Ga", "Sb", "Ga", "Sb"], "positions_A": [[0.061, 12.177, 0.861], [-0.003, 1.284, 3.229], [2.147, 2.817, 3.201], [2.161, 4.451, 1.038], [0.034, 11.969, 5.395], [0.002, 1.312, 7.559], [2.158, 2.843, 7.505], [2.173, 4.388, 5.359], [0.017, 6.053, 1.034], [0.115, 7.55, 3.233], [2.159, 8.944, 3.197], [2.151, 10.425, 1.166], [0.018, 5.96, 5.382], [-0.0, 7.462, 7.579], [2.163, 8.973, 7.516], [2.159, 10.354, 5.242], [4.286, 12.047, 1.038], [4.322, 1.296, 3.248], [6.492, 2.832, 3.217], [6.477, 4.48, 1.063], [4.286, 11.966, 5.415], [4.313, 1.306, 7.579], [6.476, 2.858, 7.511], [6.465, 4.426, 5.361], [4.302, 6.061, 1.049], [4.205, 7.549, 3.253], [6.481, 8.942, 3.169], [6.496, 10.536, 1.026], [4.299, 5.958, 5.375], [4.317, 7.444, 7.556], [6.473, 8.966, 7.516], [6.48, 10.453, 5.344], [0.041, 11.978, 9.743], [-0.002, 1.324, 11.896], [2.164, 2.867, 11.814], [2.161, 4.401, 9.65], [0.029, 11.94, 14.031], [-0.001, 1.364, 16.188], [2.159, 2.946, 16.234], [2.177, 4.384, 14.002], [0.02, 5.945, 9.747], [0.115, 7.553, 11.859], [2.161, 8.952, 11.813], [2.18, 10.371, 9.789], [0.025, 5.946, 14.005], [0.003, 7.493, 16.228], [2.164, 9.076, 16.197], [2.159, 10.341, 13.851], [4.292, 11.984, 9.741], [4.322, 1.31, 11.885], [6.475, 2.878, 11.806], [6.477, 4.441, 9.657], [4.29, 11.938, 14.032], [4.32, 1.361, 16.188], [6.479, 2.964, 16.188], [6.464, 4.439, 13.971], [4.298, 5.955, 9.744], [4.201, 7.539, 11.874], [6.474, 8.94, 11.815], [6.466, 10.481, 9.679], [4.295, 5.957, 14.009], [4.316, 7.479, 16.215], [6.475, 9.058, 16.262], [6.48, 10.429, 13.996], [-0.0, 0.128, 18.341], [0.001, 1.733, 20.454], [2.159, 3.259, 20.522], [2.158, 4.724, 18.345], [0.001, 0.19, 22.61], [0.001, 1.721, 24.774], [2.16, 3.248, 24.825], [2.16, 4.78, 22.673], [0.001, 0.19, 26.926], [0.001, 1.721, 29.08], [2.161, 3.246, 29.143], [2.16, 4.777, 26.981], [0.001, 0.194, 31.228], [0.003, 1.742, 33.356], [2.194, 3.204, 33.427], [2.164, 4.788, 31.299], [-0.001, 6.22, 18.348], [-0.002, 7.839, 20.452], [2.16, 9.367, 20.492], [2.16, 10.848, 18.316], [-0.0, 6.305, 22.613], [-0.0, 7.831, 24.779], [2.16, 9.357, 24.824], [2.16, 10.88, 22.66], [0.0, 6.305, 26.934], [-0.0, 7.832, 29.093], [2.159, 9.363, 29.171], [2.159, 10.881, 26.99], [-0.001, 6.311, 31.246], [-0.007, 7.79, 33.411], [2.16, 9.271, 33.469], [2.165, 10.895, 31.35], [4.319, 0.13, 18.342], [4.318, 1.734, 20.456], [6.48, 3.258, 20.511], [6.481, 4.718, 18.328], [4.319, 0.192, 22.612], [4.319, 1.72, 24.779], [6.479, 3.248, 24.824], [6.479, 4.778, 22.667], [4.319, 0.19, 26.935], [4.318, 1.719, 29.093], [6.478, 3.244, 29.149], [6.48, 4.776, 26.984], [4.319, 0.217, 31.259], [4.315, 1.656, 33.462], [6.445, 3.205, 33.455], [6.476, 4.781, 31.311], [4.32, 6.216, 18.347], [4.321, 7.838, 20.448], [6.479, 9.369, 20.517], [6.479, 10.851, 18.351], [4.32, 6.305, 22.611], [4.32, 7.831, 24.777], [6.479, 9.356, 24.827], [6.479, 10.885, 22.673], [4.32, 6.304, 26.932], [4.32, 7.837, 29.087], [6.48, 9.361, 29.151], [6.48, 10.884, 26.983], [4.32, 6.318, 31.238], [4.324, 7.784, 33.413], [6.476, 9.289, 33.418], [6.474, 10.899, 31.311]]}, "run_times": ["r²SCAN+rVV10 relaxation of a strained layer in VASP, 2 runs (4 to 32 atoms): 118 to 2,725 s each on 16 vCPUs (AMD EPYC, Intel Xeon).", "r²SCAN and HSE06 levels of a strained layer in VASP, 2 runs (4 to 32 atoms): 167 to 1,856 s each on 16 vCPUs (AMD EPYC, Intel Xeon).", "r²SCAN levels of a strained layer, without and with spin–orbit coupling, in VASP, 2 runs (4 to 32 atoms): 142 to 760 s each on 16 vCPUs (AMD EPYC).", "r²SCAN relaxation of the superlattice in VASP, 2 runs (128 atoms): 2,108 to 5,049 s each on 60 vCPUs (AMD EPYC, Intel Xeon)."]}